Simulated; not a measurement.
{"material": "amorphous Er₀.₈Ba₀.₂O₀.₈₅N₀.₃₇ on GaN", "family": "amorphous insulators on GaN and silicon carbide", "design": {"channel": "GaN", "host": "Er", "guest": "Ba", "share": 0.2, "nitrogen": 0.3}, "what": "one cell of amorphous Er₀.₈Ba₀.₂O₀.₈₅N₀.₃₇", "formula": "Ba9Er36N16O39", "method": "Quenched from the melt with the learned potential PET-MAD, which also gave the vibrations, and relaxed with its cell in r²SCAN (our DFT code). The gap with vibrations is from one snapshot, so its difference from the gap at rest is noisy. A gap is at Γ. It passes over one filled level for every 20 anions, and up to as many empty ones that are spread over fewer than ten atoms. The optical permittivity is from r²SCAN in VASP.", "check_against_measurements": {"summary": "Barriers for holes were compared with 18 photoemission values from three groups, mostly of simple oxides on GaN. A change of insulator within one group's values was 0.63 eV off, against 1.03 eV for predicting no change, but among the metal oxides alone it was hardly better than predicting no change. Barriers for electrons failed the same check (1.6 eV off, no better than no change), and oxynitrides, the interface's own dipole and the other properties are unchecked.", "properties": {"barrier for holes": {"bar": "missed, with an error in a change of 0.63 eV, where 0.5 was allowed and predicting no change gives 1.03", "least_change_taken_as_resolved": "0.65 eV"}}, "failed": {"barrier for electrons": "an error in a change of 1.63 eV, against a bar of 0.50 and 1.60 for predicting no change"}}, "known_limit": "Against 12 measured cases on GaN and SiC, ten of this method's conduction edges were within about 0.8 eV, as often high as low. MgO's was about 3 eV too low, and that of an oxide of Al and Ti 1.5 eV too high. So a change in the barrier for electrons between insulators was no better than predicting none. Where our DFT code holds a lanthanide's 4f shell in the core, it uses pslibrary's PAW files with an added f projector. That projector was set by agreement with VASP, so a repeat in VASP isn't wholly independent.", "caveats": ["The learned potential treated Er as Y. DFT has Er with its 4f shell in the core, so the edges leave out any 4f levels.", "By our own rule, a cell is partly crystallised if its cations' strongest Bragg peak is over half a perfect crystal's. Glassy ones have 0.15 to 0.4 of it, and some lie between.", "The hybrid's gaps of these glasses can miss those of real films by about 2 eV either way. Silica's is 9.9 eV against a measured 8.9 (Afanas'ev and Stesmans, 2000), and MgO's barriers on GaN are 2.3 eV for holes and 0.1 for electrons, against a measured 1.2 and 2.8 (Supardan and colleagues, 2019)."], "quench_ps": 13.8, "partly_crystallised": false, "density_g_cm3": 7.422, "optical_permittivity_zz": 4.286, "gap_ev": {"r2scan": 2.023, "hse06": 2.727, "dielectric_dependent_pbe0": 3.324, "dielectric_dependent_pbe0_with_vibrations": 3.293}, "cations": {"Ba": {"anions_around": 4.778, "median_bond_angstrom": 2.713}, "Er": {"anions_around": 5.056, "median_bond_angstrom": 2.239}}, "largest_force_left_ev_angstrom": 0.036, "structure_from_learned_potential": {"lattice_angstrom": [[12.363, 0.0, 0.0], [0.0, 12.363, 0.0], [0.0, 0.0, 12.363]], "sites_fractional": [["O", 0.9678, 0.9369, 0.4318], ["Er", 0.6062, 0.3549, 0.2701], ["Er", 0.3364, 0.8085, 0.55], ["Er", 0.2272, 0.2952, 0.1231], ["Er", 0.6991, 0.7307, 0.6899], ["O", 0.3104, 0.1331, 0.759], ["Er", 0.2571, 0.017, 0.894], ["Er", 0.7961, 0.8604, 0.4548], ["Ba", 0.209, 0.5829, 0.3697], ["Er", 0.9832, 0.1894, 0.9729], ["O", 0.964, 0.502, 0.5511], ["N", 0.1273, 0.8998, 0.2265], ["Er", 0.2043, 0.6954, 0.8283], ["Er", 0.4858, 0.0881, 0.7632], ["O", 0.3377, 0.9292, 0.4104], ["O", 0.4382, 0.9361, 0.6516], ["O", 0.1826, 0.8547, 0.9441], ["O", 0.6083, 0.5602, 0.6588], ["Er", 0.9571, 0.6183, 0.6983], ["N", 0.3527, 0.7257, 0.7185], ["Er", 0.3176, 0.2954, 0.8505], ["Ba", 0.9814, 0.9003, 0.8823], ["O", 0.3793, 0.6852, 0.4297], ["O", 0.5796, 0.6968, 0.8382], ["N", 0.6613, 0.9113, 0.7463], ["Er", 0.6117, 0.386, 0.6982], ["O", 0.3593, 0.5989, 0.9209], ["Er", 0.8822, 0.3589, 0.4769], ["O", 0.8703, 0.7562, 0.5898], ["Er", 0.4476, 0.5815, 0.7675], ["N", 0.9864, 0.2645, 0.6083], ["O", 0.2092, 0.3894, 0.482], ["Er", 0.2655, 0.5506, 0.0668], ["O", 0.9682, 0.0071, 0.6755], ["Er", 0.7889, 0.5367, 0.8958], ["N", 0.4376, 0.3893, 0.7479], ["N", 0.2239, 0.1678, 0.2644], ["Er", 0.0912, 0.4519, 0.8769], ["O", 0.7505, 0.3186, 0.5928], ["Er", 0.0182, 0.8543, 0.5994], ["N", 0.163, 0.3188, 0.7683], ["Er", 0.9487, 0.1026, 0.5083], ["Er", 0.165, 0.9531, 0.397], ["O", 0.4326, 0.9742, 0.901], ["Er", 0.469, 0.1159, 0.0416], ["O", 0.5715, 0.2739, 0.1078], ["Ba", 0.3772, 0.2868, 0.5643], ["O", 0.165, 0.8173, 0.5135], ["O", 0.0562, 0.7679, 0.7463], ["Ba", 0.7094, 0.8049, 0.9665], ["O", 0.2559, 0.6818, 0.1814], ["N", 0.6911, 0.3893, 0.8571], ["Er", 0.9321, 0.9145, 0.2151], ["N", 0.9279, 0.4673, 0.8124], ["O", 0.7874, 0.5892, 0.0635], ["N", 0.7929, 0.81, 0.2887], ["O", 0.7533, 0.2914, 0.34], ["N", 0.8408, 0.1699, 0.8512], ["N", 0.5233, 0.2926, 0.4136], ["Er", 0.7897, 0.042, 0.7258], ["N", 0.9646, 0.2283, 0.3709], ["N", 0.2888, 0.1369, 0.0204], ["O", 0.1386, 0.1026, 0.5135], ["O", 0.6224, 0.5313, 0.2727], ["O", 0.5725, 0.1442, 0.6244], ["Er", 0.7098, 0.2449, 0.9614], ["Er", 0.1229, 0.7699, 0.0897], ["Er", 0.1139, 0.1554, 0.7039], ["Er", 0.8618, 0.1896, 0.2259], ["N", 0.6203, 0.0168, 0.3968], ["Ba", 0.5243, 0.4559, 0.9982], ["Er", 0.6624, 0.1899, 0.4739], ["O", 0.9513, 0.8221, 0.0702], ["Ba", 0.3992, 0.8095, 0.2428], ["O", 0.6041, 0.7805, 0.1461], ["Ba", 0.424, 0.1041, 0.337], ["O", 0.8222, 0.6854, 0.8083], ["O", 0.8529, 0.2835, 0.0765], ["Ba", 0.5573, 0.6004, 0.4593], ["Er", 0.5892, 0.9568, 0.5639], ["O", 0.6425, 0.7878, 0.5275], ["Er", 0.1064, 0.4149, 0.6225], ["N", 0.1199, 0.6029, 0.9861], ["Er", 0.6538, 0.944, 0.2375], ["O", 0.4972, 0.0058, 0.1704], ["O", 0.5627, 0.1644, 0.8989], ["O", 0.1286, 0.5589, 0.7322], ["O", 0.0827, 0.3299, 0.0178], ["Er", 0.1387, 0.2456, 0.3972], ["O", 0.7796, 0.0475, 0.5514], ["O", 0.9975, 0.0937, 0.1204], ["O", 0.7937, 0.0325, 0.189], ["Er", 0.475, 0.8373, 0.7977], ["Er", 0.7168, 0.6658, 0.2056], ["Ba", 0.973, 0.4664, 0.1263], ["O", 0.0899, 0.0806, 0.867], ["Er", 0.8642, 0.314, 0.7393], ["O", 0.334, 0.3829, 0.0137], ["O", 0.1812, 0.4474, 0.203], ["Er", 0.1671, 0.0532, 0.1452]]}, "structure_after_r2scan": {"lattice_angstrom": [[12.495, -0.342, 0.003], [-0.342, 11.941, -0.369], [0.003, -0.369, 12.175]], "sites_fractional": [["O", 0.9721, 0.924, 0.4371], ["Er", 0.6177, 0.35, 0.2662], ["Er", 0.336, 0.8186, 0.5488], ["Er", 0.2269, 0.3019, 0.1235], ["Er", 0.698, 0.7191, 0.6913], ["O", 0.3024, 0.133, 0.7556], ["Er", 0.2543, 0.0192, 0.8914], ["Er", 0.807, 0.8414, 0.4619], ["Ba", 0.1993, 0.5909, 0.3782], ["Er", 0.9785, 0.1889, 0.973], ["O", 0.9748, 0.5022, 0.5477], ["N", 0.1174, 0.9105, 0.2292], ["Er", 0.2122, 0.6999, 0.8289], ["Er", 0.4754, 0.103, 0.7527], ["O", 0.3324, 0.9407, 0.4141], ["O", 0.4538, 0.9434, 0.6445], ["O", 0.1805, 0.8602, 0.9525], ["O", 0.6013, 0.5528, 0.6593], ["Er", 0.9607, 0.6157, 0.7007], ["N", 0.3566, 0.7274, 0.7127], ["Er", 0.3121, 0.3005, 0.8551], ["Ba", 0.9785, 0.8903, 0.8892], ["O", 0.3787, 0.6942, 0.428], ["O", 0.5742, 0.7005, 0.8399], ["N", 0.6678, 0.9034, 0.7451], ["Er", 0.6071, 0.3745, 0.7001], ["O", 0.3452, 0.6057, 0.9149], ["Er", 0.8847, 0.3529, 0.4804], ["O", 0.8768, 0.7441, 0.5906], ["Er", 0.4441, 0.5826, 0.7703], ["N", 0.9797, 0.261, 0.6134], ["O", 0.2103, 0.3936, 0.4866], ["Er", 0.2628, 0.5601, 0.0671], ["O", 0.974, 0.0034, 0.6731], ["Er", 0.7972, 0.5391, 0.8986], ["N", 0.4379, 0.3844, 0.7588], ["N", 0.2202, 0.178, 0.2628], ["Er", 0.0887, 0.4526, 0.8769], ["O", 0.7525, 0.3239, 0.5925], ["Er", 0.025, 0.8476, 0.5978], ["N", 0.1682, 0.3237, 0.7649], ["Er", 0.9475, 0.0969, 0.5078], ["Er", 0.1641, 0.953, 0.3996], ["O", 0.4253, 0.9804, 0.8879], ["Er", 0.4752, 0.111, 0.0316], ["O", 0.5783, 0.2722, 0.1021], ["Ba", 0.3703, 0.2824, 0.5613], ["O", 0.1667, 0.8114, 0.508], ["O", 0.0643, 0.7701, 0.745], ["Ba", 0.6999, 0.8186, 0.9729], ["O", 0.2516, 0.6968, 0.184], ["N", 0.6965, 0.3874, 0.8545], ["Er", 0.93, 0.913, 0.2198], ["N", 0.9301, 0.4667, 0.8131], ["O", 0.7819, 0.5754, 0.0696], ["N", 0.7932, 0.8071, 0.2904], ["O", 0.7584, 0.2939, 0.3412], ["N", 0.8389, 0.1671, 0.8507], ["N", 0.525, 0.2967, 0.407], ["Er", 0.8048, 0.0266, 0.7264], ["N", 0.9624, 0.2163, 0.3726], ["N", 0.2965, 0.1379, 0.0248], ["O", 0.1362, 0.1077, 0.513], ["O", 0.6136, 0.5268, 0.271], ["O", 0.5647, 0.1814, 0.6271], ["Er", 0.7116, 0.247, 0.9597], ["Er", 0.1207, 0.7731, 0.0926], ["Er", 0.1108, 0.1536, 0.7062], ["Er", 0.8621, 0.188, 0.224], ["N", 0.6049, 0.0227, 0.3967], ["Ba", 0.5308, 0.4617, 0.005], ["Er", 0.652, 0.1985, 0.472], ["O", 0.9506, 0.8127, 0.0741], ["Ba", 0.408, 0.8109, 0.2482], ["O", 0.6014, 0.768, 0.1485], ["Ba", 0.4217, 0.1076, 0.3145], ["O", 0.8225, 0.6875, 0.8089], ["O", 0.8556, 0.284, 0.0792], ["Ba", 0.5365, 0.5809, 0.4609], ["Er", 0.604, 0.9501, 0.5577], ["O", 0.6498, 0.7783, 0.5258], ["Er", 0.1065, 0.4132, 0.6246], ["N", 0.1181, 0.6037, 0.9914], ["Er", 0.6555, 0.9391, 0.2441], ["O", 0.5201, 0.001, 0.1516], ["O", 0.5681, 0.1608, 0.8924], ["O", 0.1269, 0.561, 0.737], ["O", 0.0882, 0.33, 0.0142], ["Er", 0.1346, 0.2454, 0.398], ["O", 0.7793, 0.0317, 0.5525], ["O", 0.993, 0.0936, 0.1156], ["O", 0.7948, 0.0241, 0.1902], ["Er", 0.4854, 0.8462, 0.788], ["Er", 0.7111, 0.6598, 0.2064], ["Ba", 0.9763, 0.4749, 0.1305], ["O", 0.0911, 0.0835, 0.8707], ["Er", 0.8558, 0.3102, 0.7392], ["O", 0.3365, 0.3934, 0.0219], ["O", 0.1792, 0.4574, 0.2037], ["Er", 0.1577, 0.0567, 0.1411]]}, "run_times": ["r²SCAN and HSE06 on the channel's crystal in our DFT code (4 atoms): 11 s on 16 vCPUs (Intel Xeon).", "melt, quench and vibrations of the glass with PET-MAD, 6 runs (100 atoms): 1,430 to 2,429 s each on 4 vCPUs (AMD EPYC).", "r²SCAN relaxation of the glass in our DFT code, 6 runs (100 atoms): 231 to 863 s each on 16 vCPUs (Intel Xeon).", "levels of the glass in our DFT code, once with HSE06 and twice with dielectric-dependent PBE0, 6 runs (100 atoms): 412 to 909 s each on 16 vCPUs (Intel Xeon).", "melt and quench of the insulator on the channel with PET-MAD, 10 runs (278 atoms): 721 to 1,579 s each on 16 vCPUs (AMD EPYC, Intel Xeon).", "r²SCAN relaxation of the stack in our DFT code, 10 runs (368 atoms): 763 to 2,109 s each on 16 vCPUs (Intel Xeon)."]}